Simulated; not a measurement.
{"formula": "BaTiO3", "space_group": "P4mm", "property": "point defect", "of": {"defect": "S on O's site", "site": ["O", "1b", 0.5, 0.5, 0.0391]}, "method": {"name": "DD-RSH-CAM supercell at one k-point, with the atoms relaxed from where r²SCAN left them after a search in PBEsol, and corrected for its size, with r²SCAN's changes of energy in a larger supercell of 130 atoms", "program": "VASP 6.6.1, with our DFT code for the band gap and the permittivities, and pydefect 0.10.1 for the correction", "known_error": "This sort of defect wasn't checked systematically, but donors' levels deeper than 0.1 eV were 0.4 eV from measured ones on average, and anion vacancies' 0.2 eV; those tests had no larger supercell and no relaxation in the hybrid. This method failed a later check on impurities of many sorts, though it would have passed without the cases in Ge. It missed 6 of 24 measured levels, and we allowed at most a fifth. With each missed one put at a band edge, it was off by 19% of the gap on average, and a guess of mid-gap by 28%. That leaves out 82 more, which it hadn't settled or hadn't been run for. Of the 17 in hosts other than Ge it missed 3, and was off by 14%, against that guess's 25%."}, "notes": ["No charge more positive than +4 was calculated, though it may reach one, so a level may be missing. An electron that might trap itself beside it wasn't sought. Only the nearest neighbours are listed, so longer bonds may be left out. An element's sites are numbered in the order in which the structure lists them.", "The remaining notes are on the crystal's structure and ground state.", "The gap in r²SCAN is typically 20 to 30% too narrow, by our tests."], "caution": "Some of these results are doubtful; see the notes after them.", "structure": {"cell": {"a": 3.972, "c": 4.113}, "sites": [["Ba", "1a", 0, 0, 0], ["Ti", "1b", 0.5, 0.5, 0.4819], ["O", "1b", 0.5, 0.5, 0.0391], ["O", "2c", 0.5, 0, 0.5222]], "relaxed_in": "r²SCAN", "starting_structure": "a measured one from the Crystallography Open Database"}, "values": {"host_band_gap_eV": 4.34, "stable_charges": null, "transition_levels": [{"charges": "+2/0", "above_valence_band_eV": 1.91, "below_conduction_band_eV": 2.43}]}, "ground_state": {"method": "r²SCAN", "program": "our DFT code", "energy_above_hull_meV_per_atom": 0, "magnetic_order": "none"}, "notes_on_the_results": {"notes": ["By its imaginary polar vibration the perfect crystal would distort at 0 K, and these numbers are for the undistorted form.", "Charges from +4 to −2 were calculated, in a supercell of 60 atoms whose images lie 9.8 Å apart. There, at one mean-value k-point, away from Γ, VASP relaxed 52 defect structures with PBEsol, and then, with r²SCAN, the best at each charge that the defect held. A relaxation stops, often at its first step in the second functional, once it is predicted to gain under 4 meV more in the first or 8 meV in the second, and that gain is counted. One that runs out of steps may have up to 50 meV left. The size correction (after Kumagai and Oba) uses a static permittivity taken as 21 to over 200 by axis. In our DFT code's perturbation theory with r²SCAN a polar vibration is imaginary, at 129i cm⁻¹, so the crystal has no static permittivity of its own, and that vibration is taken as real and very soft. Each of two sites of O had its own search through the charges. The numbers here are for the site O1, on which the defect costs least in r²SCAN, to within 0.1 eV, in mid-gap.", "VASP then relaxed the perfect cell and five of the defect's structures in DD-RSH-CAM, on the same lattice. The perfect cell's atoms moved by up to 0.03 Å, which gained 0.13 eV, and the defect's structures were given the same moves beforehand. The valence-band top is the perfect cell's highest level, moved by r²SCAN's step from its k-point to the true top. The gap of 4.34 eV is DD-RSH-CAM's by our DFT code on r²SCAN's structure, plus the 0.06 eV by which relaxing widened it at the cell's k-point. DD-RSH-CAM's share of exact exchange falls from 100% at short range to 18% at long range, which is the inverse of the crystal's electronic permittivity, and is half way between at 0.3 Å. Where a band edge is made of d levels whose shell isn't full, DD-RSH-CAM's gap can be far too wide: by 1 to 3 eV in the monoxides from MnO to NiO (Liu et al., 2020, J. Phys.: Condens. Matter 32, 015502). In our tests it is 0.7 eV too wide in TiO₂, whose shell is empty, and in LiCoO₂, whose cobalt has no moment, it is 6.5 eV where HSE06 gives 4.2.", "A charge of +4 isn't counted, since its last carriers may belong to the host, and stay near the defect only in so small a cell. But it may be a real state of the defect.", "With r²SCAN, VASP also relaxed the states that are stable or nearly so in a larger supercell, of 130 atoms whose images lie 12.6 Å apart, and corrected them likewise. That changed their energies by −0.14 eV at +3, −0.12 eV at +2, 0.00 eV at +1 and +0.01 eV at 0. DD-RSH-CAM wasn't run in that cell, and its energies at those charges are given the same changes.", "As the Fermi level rises through the gap, the defect's charge seems to go from +4 to +2, then 0. (+4/+2) isn't settled, and came out 1.74 eV above the valence-band top and 2.60 eV below the conduction-band bottom. It takes more than one electron at once (negative U), and there the charge +3 lies 0.71 eV higher. (+2/0) lies 1.91 eV above the valence-band top and 2.43 eV below the conduction-band bottom. It takes more than one electron at once (negative U), and there the charge +1 lies 0.64 eV higher. No negative state was found to be stable in the gap.", "Counting from the valence-band top, the study from r²SCAN's energies, in HSE06's gap of 3.3 eV, has (+3/+2) at 0.67 eV; (+2/0) at 1.25 eV. That puts (+3/+2) 2.64 eV and (+2/0) 2.06 eV below HSE06's conduction-band bottom.", "At a charge of 0, it has 2 Ti at 2.28 to 2.35 Å and 4 Ba at 2.88 to 2.93 Å, where O had 2 Ti at 1.78 to 2.34 Å and 4 Ba at 2.82 Å. At a charge of +2, it has 1 O at 1.66 Å, where O had 1 Ti at 1.78 Å (of which 1 Ti is now 2.30 Å away), and one O atom has moved 1.0 Å towards the defect's site. At a charge of +4, it has 2 O at 1.55 Å, where O had 1 Ti at 1.78 Å (of which 1 Ti is now 2.38 Å away), and 2 O atoms have moved 1.2 to 1.3 Å towards the defect's site.", "The defect's own relaxation in DD-RSH-CAM gained 3.10 eV at +4, 0.14 eV at +3, 0.09 eV at +2, 0.08 eV at +1 and 0.12 eV at 0.", "The levels on the other site are only for information, and are from r²SCAN's energies in the first supercell, counted from HSE06's valence-band top. On O2 it costs 0.23 eV more in mid-gap, and has (+4/+2) at 1.18 eV; (+2/0) at 1.28 eV.", "Another form of this crystal is 2 meV per atom lower, so this one may be unstable to a distortion that this supercell can't hold.", "This defect has no settled list of stable charges in HSE06 or DD-RSH-CAM, so the functionals aren't compared on those, or on whether it has donor or acceptor levels. The one level that can be compared is (+2/0): r²SCAN, HSE06 and DD-RSH-CAM put it 38%, 40% and 44% of the way up their gaps, and differ by 6% of the gap. These results aren't independent: each hybrid starts from r²SCAN's structures and spins and tries no other charge, and r²SCAN takes HSE06's band edges."]}, "run_times": {"this_property": ["Our DFT code, r²SCAN DFPT permittivity and Born charges with their ground state (5 atoms, 250 k-points, further k-points of its own for the field's response): 17 s on 4 vCPUs (Intel Xeon).", "Our DFT code, RPA@r²SCAN dielectric matrix at one q-point with its ground state (5 atoms, 8 k-points, 582 empty bands, 150 eV screening cutoff): 5 s on 4 vCPUs (AMD EPYC).", "Our DFT code, DD-RSH-CAM single point (5 atoms, 128 k-points): 12 s on 16 vCPUs (AMD EPYC).", "Our DFT code, r²SCAN single point (5 atoms, 128 k-points): 5 s on 4 vCPUs (AMD EPYC).", "Our DFT code, HSE06 single point (5 atoms, 128 k-points): 11 s on 16 vCPUs (AMD EPYC).", "Our DFT code, r²SCAN single point with band energies (5 atoms, 250 k-points, bands at 4 k-points): 5 s on 4 vCPUs (AMD EPYC).", "Our DFT code, r²SCAN DFPT Γ-point phonons, permittivity and Born charges with their ground state (5 atoms, 250 k-points, further k-points of its own for the field's response): 31 s on 4 vCPUs (Intel Xeon).", "pydefect, finite-size charge corrections, 61 runs: 2 to 6 s each on 4 vCPUs, summing to 3.0 min.", "Its runs, timed or not, include those on the perfect crystal, and the semilocal search for the defect's structures."]}}